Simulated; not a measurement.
{"formula": "BaCuF6", "space_group": "R-3m", "property": "magnetic ordering temperature, exchange couplings and magnons", "method": {"name": "r²SCAN linear response, with a classical Monte Carlo", "program": "The DFT code and UppASD 6.0.2", "known_error": "Our tests had too few crystals with such spins to give its error, but a weak ferromagnet's temperature can be over ten times too high."}, "notes": ["These values belong to the calculated collinear order, which may well not be the real one, and another order would have others.", "The spins are turned slightly, with all the electrons free to relax, and the energy is mapped on E = −Σ J e·e over pairs of unit vectors, so a positive J favours parallel spins.", "The response is on a k-mesh of 800 points, with 92 empty bands and a smearing of 0.1 eV.", "The Curie–Weiss temperature is much rougher than an ordering temperature, and can have the wrong sign where couplings compete.", "The remaining notes are on the crystal's structure and ground state.", "Without a U, r²SCAN can turn an insulating oxide or halide with moments into a metal.", "r²SCAN can give a metal moments that are too large, or that the real one lacks, and can choose the wrong order."], "caution": "Some of these results are doubtful; see the notes after them.", "values": {"curie_temperature_K": null}, "structure": {"cell": {"a": 5.159, "c": 14.381}, "sites": [["Ba", "3a", 0, 0, 0], ["Cu", "3b", 0, 0, 0.5], ["F", "18h", 0.1642, 0.8358, 0.426]], "relaxed_in": "r²SCAN", "starting_structure": "a calculated one from the Alexandria database"}, "ground_state": {"method": "r²SCAN", "program": "dft", "energy_above_hull_meV_per_atom": 37, "magnetic_order": "ferromagnetic", "kind_of_order_is_decided_in_this_method": false}, "notes_on_the_results": {"notes": ["This response gave KCuF₃ over four times its measured temperature, so for a fluoride with spins on Cu none of the figures below is given as a value.", "An oxide or a halide without a gap is often a false metal, whose couplings can be far from the real crystal's.", "In this calculation it is a metal. Its spins are Cu 1.00 μB, with what they induce around them.", "The chief couplings in meV, each with the first atom's number of such neighbours: Cu–Cu +9.9 (6 at 5.16 Å), +0.28 (6 at 5.64 Å), −0.49 (6 at 8.94 Å).", "All of one atom's couplings add up to: Cu +57.3 meV. The model fades them out between 7 and 14 Å, and each sum is of the faded ones, though the chief couplings are given whole.", "In the model this order is stable against every small turn, so no spiral, canting or other order lies lower.", "In a classical Monte Carlo (UppASD) it orders at 131 K, against 222 K in mean field. Moments this small change their size as they turn, which the model leaves out, so the temperatures may be wrong by a factor of two or more. The Curie–Weiss temperature is +222 K.", "Magnons, by UppASD's linear spin-wave theory without anisotropy: their band is 179 meV wide, and the stiffness D of ħω = Dq² is 239 meV Å², the geometric mean of three principal values that run from 33 to 640. That is an exchange stiffness A of 0.87 pJ/m. The higher magnons would be broadened by the electrons' spin flips. The model holds these small moments at a fixed size, so its magnons may be far off.", "The remaining notes are on the crystal's structure and ground state.", "Another structure of this formula, one from Alexandria in space group R-3m too but with its atoms arranged differently, lies 26 meV per atom below the crystal.", "The magnetic order is undecided, since the lowest states are too close to rank with confidence.", "The Cu ions lie on a symmetry axis and, by a rough count from the net moment, may have their d level partly filled. Uniform strains that split it led to no clearly lower state, but no run started from a Jahn–Teller distortion that alternates from ion to ion. So r²SCAN could have missed a gap that needs such a distortion, or an order of the orbitals or charges."]}, "run_times": {"this_property": ["r²SCAN single point (8 atoms, 162 k-points, spin-polarised, light settings): 8 s on 4 vCPUs (AMD EPYC).", "r²SCAN single point with exchange couplings (8 atoms, 800 k-points, spin-polarised): 3.3 min on 16 vCPUs (AMD EPYC).", "UppASD, classical Heisenberg Monte Carlo temperature scan with the model's ground state and spin waves (1 spin and 54 couplings per cell, supercells of some thousands of spins): 21 s on 16 vCPUs (AMD EPYC).", "Together these used 59 vCPU-minutes."]}}